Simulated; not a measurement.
{"formula": "MnCN2", "space_group": "R-3m", "property": "altermagnetism and spin splitting", "method": {"name": "r²SCAN", "program": "dft", "known_error": "Its classing of a given order agreed with a second analysis for all 137 antiferromagnets in our tests, so it is as sure as the calculated order and structure."}, "notes": ["The remaining notes are on the crystal's structure and ground state.", "A real form can lie above another if it is made at high pressure or temperature. DFT can also misrank two forms, as r²SCAN puts rutile above anatase, and hcp Co above bcc.", "r²SCAN can choose the wrong magnetic order, or give one to a crystal that really has none."], "caution": "The crystal's structure or ground state is in some doubt; see the notes after the results.", "values": {"is_altermagnet": false, "largest_spin_moment_within_a_sphere_μB": 4.19}, "structure": {"cell": {"a": 3.325, "c": 14.279}, "sites": [["Mn", "3a", 0, 0, 0], ["C", "3b", 0, 0, 0.5], ["N", "6c", 0, 0, 0.4139]], "relaxed_in": "r²SCAN", "starting_structure": "a measured one from the Crystallography Open Database"}, "ground_state": {"method": "r²SCAN", "program": "dft", "energy_above_hull_meV_per_atom": 6, "magnetic_order": "antiferromagnetic"}, "notes_on_the_results": {"notes": ["In the calculated order, spins are parallel out to 3.32 Å, and opposed in all of the Mn–Mn pairs at 5.13 Å and in none at 5.76 Å. The real crystal's pattern can be another.", "It isn't an altermagnet, since a translation takes one spin's atoms to the other's, which makes the two spins' bands the same at every k-point. None of the orders that were searched is one.", "The remaining notes are on the crystal's structure and ground state.", "The crystal lies 6 meV per atom above another structure of this formula, one from our own calculations in space group P6_3/mmc.", "Without a U, the gap in r²SCAN of a compound with moments on an open d shell can be several times too narrow."]}}